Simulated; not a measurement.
{"material": "amorphous Ge₂₅As₅Se₄₇Te₂₃", "family": "selector and phase-change alloys", "design": {"base": "Se", "second": "As", "second_percent": 5, "third": "Ge", "third_percent": 25, "fourth": "Te", "fourth_percent": 23}, "nominal_atomic_percent": {"As": 5.0, "Ge": 25.0, "Se": 47.0, "Te": 23.0}, "method": "One cell of this glass, which learned potentials quenched from the melt and DFT then relaxed. One cell's values scatter about the glass's. The melts were cooled under a load, which was chosen to bring six trial glasses near their measured densities. So fast a quench leaves more disorder than a real glass has, and the composition may really crystallise or unmix. VASP then calculated the cells in r²SCAN+rVV10 at one k-point, without spin. A cell counts as relaxed if no force is over 0.15 eV/Å. A learned potential proposes how the ions follow a strain or a field, and directions in which it slides are pinned. That can leave one cell's modulus a fifth too high. The moduli are Voigt's averages, an upper bound. Neighbours are counted within 0.4 Å of the sum of their covalent radii but not across four-membered rings, and their means are over the atoms. The mean bond length averages each kind of bond's median. The formation energy is from the elements' crystals and molecules, whose runs had their own cutoff and k-meshes, with no correction. The electrons' responses are plain r²SCAN's. The spectrum is of independent electrons on a finer mesh, with the empty bands raised by HSE06's shift. Tauc's line is fitted where α is 100,000 to 400,000 per cm. The index is at 1550 nm, from that spectrum alone. The index leaves out the defects' absorption, below the Tauc gap or under 0.25 eV in r²SCAN. A nearly gapless cell's index can be a fifth from the others'.", "check_against_measurements": {"summary": "Against measurements on chalcogenide films and glasses, this method's mean error, and its root-mean-square error in a change, were: density 3% low and 4% (32 cases, and 1 with no value); Young's modulus 14% low and 20% (32 cases); index 7% high and 11% (18 cases); dielectric constant κ 4% high and 24% (8 cases, and 2 with no value); Tauc gap 22% low and 29% (27 cases). Over amorphous materials of all sorts, they were 1% high and 2% for 50 bond lengths, and 1% high and 13% for 53 coordination numbers. Between like materials the Tauc gap did no better than predicting no change. There were too few cases to judge dielectric constant κ. No formation energy or thermal conductivity was compared.", "properties": {"density": {"bar": "met", "least_change_taken_as_resolved": "10%"}, "Young's modulus": {"bar": "missed, with an error in a change of 20%, against a bar of 13% and 44% for predicting no change", "least_change_taken_as_resolved": "22%"}, "refractive index": {"bar": "missed, with an error in a change of 11%, against a bar of 3.5% and 22% for predicting no change", "least_change_taken_as_resolved": "13%"}, "mean bond length": {"bar": "missed, with an error in a change of 2.7% among films, against a bar of 2% and 22% for predicting no change", "least_change_taken_as_resolved": "4%"}, "mean coordination number": {"bar": "missed, with an error in a change of 13% (15% among films), against a bar of 10% and 69% for predicting no change", "least_change_taken_as_resolved": "17%"}}, "failed": {"Tauc gap, between like materials": "an error in a change of 29%, against a bar of 9% and 24% for predicting no change"}}, "atoms_in_the_cell": {"As": 6, "Ge": 25, "Se": 47, "Te": 23}, "density_g_per_cm3": 4.661, "youngs_modulus_gpa": 17.58, "mean_coordination": 2.574, "mean_bond_length_angstrom": 2.468, "formation_energy_ev_per_atom": -0.103, "static_dielectric_constant": 14.044, "refractive_index": 3.136, "tauc_gap_ev": 0.812, "bulk_modulus_gpa": 13.684, "shear_modulus_gpa": 6.836, "electronic_dielectric_constant": 9.409, "hse06_gap_between_levels_at_gamma_ev": 1.283, "failures": [], "structure_from_the_learned_potential": {"cubic_cell_side_angstrom": 14.602, "positions_angstrom": {"As": [[9.76, 10.477, 13.57], [1.29, 1.332, 10.607], [7.502, 13.869, 1.132], [5.95, 13.798, 3.043], [12.48, 12.769, 12.902], [1.844, 6.219, 14.362]], "Ge": [[6.674, 5.502, 2.736], [9.562, 4.33, 1.031], [6.094, 8.568, 4.75], [5.199, 13.038, 11.068], [12.665, 1.78, 8.973], [8.753, 8.965, 9.681], [13.339, 5.163, 9.584], [2.183, 5.757, 10.755], [13.675, 1.013, 5.585], [11.735, 8.278, 9.494], [14.124, 4.145, 4.012], [1.978, 13.143, 13.138], [14.551, 6.793, 2.78], [3.332, 0.923, 9.341], [3.268, 13.413, 8.086], [13.261, 12.896, 4.246], [8.968, 9.912, 6.186], [5.0, 2.55, 1.428], [0.325, 13.754, 9.885], [6.165, 0.341, 6.348], [11.081, 1.684, 0.267], [12.111, 9.841, 6.159], [13.331, 13.599, 0.516], [2.765, 4.567, 2.892], [8.156, 14.588, 12.292]], "Se": [[13.406, 1.393, 0.478], [4.327, 11.672, 9.335], [5.227, 0.778, 10.709], [10.57, 11.556, 6.726], [12.938, 3.198, 10.864], [7.287, 4.851, 0.52], [0.543, 14.352, 4.185], [2.359, 6.947, 2.832], [13.001, 7.028, 11.068], [9.739, 2.226, 2.167], [9.826, 7.029, 8.861], [13.399, 8.879, 7.905], [12.167, 10.54, 13.773], [0.59, 12.016, 11.548], [4.196, 12.292, 13.115], [13.91, 10.65, 4.802], [4.29, 6.238, 14.078], [1.862, 0.899, 12.869], [14.045, 4.731, 1.713], [5.926, 7.722, 2.537], [0.987, 12.773, 7.823], [0.99, 5.186, 8.765], [7.474, 12.453, 11.47], [0.01, 1.99, 7.555], [7.429, 10.556, 4.52], [2.71, 3.491, 0.806], [7.392, 9.853, 7.983], [8.83, 1.559, 10.613], [10.471, 6.229, 2.141], [7.209, 13.355, 7.76], [1.667, 3.364, 4.634], [4.981, 4.026, 3.698], [12.426, 2.611, 4.37], [13.792, 6.298, 4.971], [11.993, 14.008, 5.93], [7.228, 0.828, 4.301], [10.806, 3.743, 13.674], [10.676, 10.259, 10.267], [0.799, 5.009, 12.554], [4.089, 13.808, 5.89], [11.897, 12.858, 2.288], [7.303, 8.611, 11.499], [13.29, 8.622, 1.905], [12.564, 14.154, 9.81], [6.125, 2.5, 7.424], [10.507, 8.301, 5.286], [6.673, 0.758, 14.019]], "Te": [[2.775, 8.268, 10.703], [1.06, 12.593, 0.914], [3.999, 3.983, 11.387], [2.582, 7.578, 6.374], [6.69, 11.359, 0.655], [3.876, 9.769, 5.375], [3.632, 2.828, 7.607], [11.99, 7.201, 0.208], [1.143, 8.655, 13.43], [8.188, 4.079, 11.882], [3.77, 0.384, 2.326], [10.514, 2.612, 7.79], [4.282, 7.257, 8.486], [5.032, 8.668, 13.804], [8.497, 5.212, 4.558], [9.213, 7.933, 13.117], [6.272, 4.877, 10.137], [9.126, 10.474, 1.537], [9.392, 14.268, 8.671], [11.995, 5.01, 7.379], [6.914, 6.643, 6.363], [10.189, 13.904, 13.926], [2.942, 9.734, 0.617]]}}, "structure_relaxed_by_dft": {"cubic_cell_side_angstrom": 14.697, "positions_angstrom": {"As": [[9.8, 10.811, 13.926], [1.324, 1.249, 10.574], [7.453, 13.92, 1.332], [5.594, 14.142, 2.948], [12.48, 13.149, 13.083], [1.761, 6.07, 14.461]], "Ge": [[6.743, 5.844, 2.542], [9.736, 4.702, 0.866], [6.082, 8.692, 4.769], [5.321, 13.098, 11.285], [12.764, 1.573, 8.908], [8.852, 8.839, 9.802], [13.433, 4.927, 9.624], [2.104, 5.572, 10.885], [13.806, 0.931, 5.587], [11.83, 8.092, 9.555], [14.241, 4.246, 4.144], [2.018, 13.2, 13.18], [14.625, 6.963, 2.994], [3.444, 0.857, 9.396], [3.483, 13.401, 8.23], [13.407, 12.885, 4.293], [9.119, 9.885, 6.306], [4.777, 3.022, 0.868], [0.399, 13.745, 9.925], [6.333, 0.186, 6.361], [11.212, 1.94, 0.306], [12.272, 9.831, 6.316], [13.489, 13.849, 0.574], [2.766, 4.727, 3.001], [8.184, 0.128, 12.538]], "Se": [[13.521, 1.558, 0.592], [4.598, 11.714, 9.511], [5.18, 0.732, 10.98], [10.724, 11.526, 6.904], [12.998, 2.927, 10.864], [7.397, 5.084, 0.364], [0.596, 14.357, 4.219], [2.358, 7.065, 2.867], [13.04, 6.77, 11.138], [9.877, 2.658, 2.139], [9.882, 6.862, 8.952], [13.539, 8.77, 8.034], [12.24, 10.844, 13.808], [0.579, 12.069, 11.647], [4.256, 12.333, 13.309], [14.077, 10.65, 4.953], [4.183, 6.239, 14.098], [1.86, 0.848, 12.871], [13.976, 4.963, 1.878], [5.823, 8.018, 2.475], [1.211, 12.748, 7.909], [1.007, 4.955, 8.862], [7.642, 12.655, 11.656], [0.07, 1.868, 7.559], [7.57, 10.616, 4.66], [2.275, 3.694, 0.897], [7.545, 9.813, 8.098], [8.72, 1.774, 10.893], [10.581, 6.696, 1.735], [7.841, 13.248, 7.202], [1.73, 3.479, 4.739], [5.1, 4.151, 3.324], [12.615, 2.599, 4.41], [13.893, 6.363, 5.201], [12.06, 14.062, 5.867], [6.861, 1.049, 4.208], [10.963, 3.896, 13.653], [10.815, 10.035, 10.449], [0.761, 4.732, 12.672], [4.307, 13.622, 6.012], [12.122, 12.846, 2.285], [7.344, 8.784, 11.634], [13.524, 8.838, 1.994], [12.722, 13.985, 9.608], [6.442, 2.115, 7.782], [10.68, 8.313, 5.365], [6.616, 0.662, 14.263]], "Te": [[2.664, 8.1, 10.731], [1.073, 12.684, 0.866], [3.989, 3.884, 11.479], [2.631, 7.548, 6.375], [6.803, 11.386, 0.86], [3.883, 9.835, 5.56], [3.98, 2.681, 7.602], [12.716, 7.5, 14.692], [0.603, 8.51, 13.166], [8.182, 4.161, 11.96], [3.654, 0.819, 1.894], [10.529, 2.283, 7.791], [4.255, 7.204, 8.562], [4.579, 8.773, 13.892], [8.589, 5.747, 4.346], [8.995, 8.325, 13.518], [6.235, 4.838, 10.174], [9.253, 10.633, 1.821], [9.411, 14.412, 8.816], [12.09, 4.883, 7.465], [6.747, 6.604, 6.243], [10.242, 14.197, 14.2], [2.336, 9.663, 0.405]]}}, "run_times": ["melt and quench on a learned NEP in LAMMPS, and an anneal on PET-MAD-S 1.6, 6 runs (99 to 101 atoms): 817 to 924 s each on 4 vCPUs (AMD EPYC).", "r²SCAN+rVV10 relaxation in VASP, 6 runs (99 to 101 atoms): 626 to 1,415 s each on 16 vCPUs (AMD EPYC, Intel Xeon).", "r²SCAN response to a field in VASP, 4 runs (99 to 101 atoms): 1,009 to 3,460 s each on 16 vCPUs (AMD EPYC, Intel Xeon).", "r²SCAN+rVV10 force constants in VASP, 4 runs (99 to 101 atoms): 547 to 832 s each on 16 vCPUs (AMD EPYC, Intel Xeon).", "r²SCAN+rVV10 elastic constants in VASP, 6 runs (99 to 101 atoms): 706 to 1,048 s each on 16 vCPUs (AMD EPYC, Intel Xeon).", "HSE06 levels in VASP, 4 runs (99 to 101 atoms): 148 to 216 s each on 16 vCPUs (AMD EPYC, Intel Xeon).", "r²SCAN optical spectrum in VASP, 4 runs (99 to 101 atoms): 514 to 661 s each on 16 vCPUs (AMD EPYC)."]}